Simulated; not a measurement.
{"formula": "Rh", "space_group": "Fm-3m", "property": "optical response and colour of a metal", "method": {"name": "r²SCAN", "program": "dft", "known_error": "In our tests on 21 metals, its reflectance near 633 nm missed the measured one by 4 percentage points in the median, but by 19 to 28 in copper, TiN and AuAl₂, and in an earlier test by 38 in VN."}, "notes": ["The spectrum is that of independent particles, without local fields or spin–orbit coupling. The free electrons' damping isn't calculated, but taken as 0.1 eV. The transitions between bands are smeared by 0.1 eV, and their lifetimes, which would smooth peaks and dips, are left out.", "A reflectance is a flat surface's at normal incidence, and the colour is that of its mirror reflection in daylight. They and ε are means over polarisations. The film is free-standing and has that mean ε, and the sunlight is AM1.5G. The sphere is far smaller than the wavelength, and a value for a range is a mean over photon energy. The dip is the lowest clear local minimum from 390 to 750 nm, and its place is only rough.", "The lowest plasmon is taken as the first energy at which ε₁ rises through zero with an ε₂ under 2, or under 5 if that zero is sharp. The strongest peak of energy loss can lie far higher. Over 8 eV ε₁ often grazes zero, so the plasmon can be many eV wide, and another zero could have counted. Its energy hasn't been tested against measurement."], "caution": "The crystal's structure or ground state is in some doubt; see the notes after the results.", "values": {"unscreened_plasma_energy_of_free_electrons_eV": 10.32, "lowest_plasmon_eV": 9.12, "interband_onset_eV": null, "reflectance_percent": {"450 nm": 77, "550 nm": 82, "633 nm": 84, "650 nm": 83}, "permittivity_at_633_nm": {"ε1": -42, "ε2": 33}, "dip_in_reflectance": {"wavelength_nm": 410, "reflectance_percent": 74}, "interband_ε2": {"0.5 eV": 80, "0.75 eV": 60, "1 eV": 58, "1.25 eV": 54, "1.5 eV": 48, "2 eV": 30, "3 eV": 17, "5 eV": 4.1}, "plasmonic_quality_−ε1/ε2_at_633_nm": 1.2, "colour_CIELAB": {"L*": 93, "a*": 0, "b*": 4, "C*": 4}, "sunlight_absorbed_by_an_opaque_piece_percent": 16, "daylight_through_a_10_nm_film_percent": 10, "absorption_of_a_small_sphere_in_water_um2_per_um3": {"400 to 700 nm": 6.3, "700 to 1350 nm": 1.4}, "mean_interband_ε2_from_800_to_2500_nm": 58}, "measured": ["Measured: plasma energy 4.16 eV (from infrared Drude fit, optical)."], "structure": {"cell": {"a": 3.8}, "sites": [["Rh", "4a", 0, 0, 0]], "relaxed_in": "r²SCAN", "starting_structure": "a measured one from the Crystallography Open Database"}, "ground_state": {"method": "r²SCAN", "program": "dft", "energy_above_hull_meV_per_atom": 0, "magnetic_order": "none"}, "notes_on_the_results": {"notes": ["With the transitions between bands, the lowest plasmon lies at 9.12 eV, where the mean ε₁ rises through zero and ε₂, with the free electrons' part, is 1.1.", "The mean ε₂ of the transitions between bands is already over 1 at 0.3 eV, the lowest energy that is looked at, so no onset is given. A clear window, in which it stays under 1 just above the plasmon, is looked for only where the plasmon lies under 5 eV.", "Between 0.5 and 5 eV, a small sphere of it in water absorbs with its most prominent peak at 3.04 eV, where its cross-section for each volume is 11 μm² per μm³ and ε is −17 + 18i. By 5 eV that cross-section has risen further, to 76. The sphere's plasmon needs ε₁ near −3.5 and a small ε₂.", "The remaining notes are on the crystal's structure and ground state.", "Learned potentials relaxed some other structures of this formula and put them higher, and DFT didn't calculate them, so one may still be lower."]}, "run_times": {"this_property": ["r²SCAN single point with independent-particle optics (1 atom, 16×16×16 k-mesh, 11 empty bands): 19 s on 4 vCPUs (AMD EPYC)."]}}